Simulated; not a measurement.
{"formula": "K3CeSb2Te6", "space_group": "C2/m", "property": "band gap", "method": {"name": "HSE06, without phonons or spin–orbit coupling", "program": "dft", "known_error": "We have no test on such magnets, and in our tests on 44 magnetic insulators of 3d metals HSE06 missed the measured gap by 0.7 eV on average."}, "notes": ["The least direct gap is taken within one spin.", "Spin–orbit coupling, which is left out, splits a partly filled f shell, and may change this gap markedly.", "Coordinates of k are in the reciprocal axes of the conventional cell.", "The remaining notes are on the crystal's structure and ground state.", "r²SCAN leaves the 4f electron of trivalent Ce at the Fermi level, which can make an insulator a metal. A partly filled 4f shell has several states in r²SCAN, and a calculation can end in one that is up to 0.1 eV per atom above the lowest.", "r²SCAN+rVV10 can choose the wrong magnetic order, or give one to a crystal that really has none."], "caution": "The crystal's structure or ground state is in some doubt; see the notes after the results.", "structure": {"cell": {"a": 7.846, "b": 13.594, "c": 8.527, "beta": 107.91}, "sites": [["K", "2a", 0, 0, 0], ["K", "4g", 0, 0.3357, 0], ["Ce", "2d", 0, 0.5, 0.5], ["Sb", "4h", 0, 0.1672, 0.5], ["Te", "4i", 0.2266, 0, 0.7113], ["Te", "8j", 0.2428, 0.328, 0.712]], "relaxed_in": "r²SCAN+rVV10", "starting_structure": "a calculated one from the Alexandria database"}, "values": {"band_gap_eV": 2.03, "gap_type": "indirect", "valence_top_at": "zone-boundary point k = (0, 1, 0)", "conduction_bottom_at": "zone-boundary point k = (0, 0, 0.5)", "least_direct_gap_eV": 2.15, "least_direct_gap_at": "zone-boundary point k = (0, 0, 0.5)", "band_gap_with_spin_orbit_eV": null}, "ground_state": {"method": "r²SCAN+rVV10", "program": "dft", "energy_above_hull_meV_per_atom": 8, "band_gap_eV": 1.0, "band_gap_with_spin_orbit_eV": 0.92, "magnetic_order": "ferromagnetic", "kind_of_order_is_decided_in_this_method": false}, "notes_on_the_results": {"notes": ["Both edges belong to the majority spin.", "HSE06 with spin–orbit coupling isn't set up here for magnets. The change that the coupling makes in r²SCAN+rVV10 would leave a gap of 1.95 eV, but what it does to this partly filled shell there needn't hold in HSE06.", "The remaining notes are on the crystal's structure and ground state.", "The magnetic order is undecided, since the lowest states are too close to rank with confidence.", "The magnetic order is in doubt, since the runs that ranked the orders may have filled the orbitals differently.", "A run with spin–orbit coupling can settle in several states, so it was started both afresh and from the saved density of a run without the coupling. The start from the density gives the values with the coupling, since it ended 50 meV per Ce atom below the fresh start, which had a gap of 0.84 eV. These starts can't rule out a still lower state. Each run that read the density was on the DFT code, and its time includes a repeat of the run that saved it."]}, "run_times": {"this_property": ["HSE06 single point with band energies (12 atoms, 3×3×3 k-mesh, bands at 7 k-points, spin-polarised): 22 min on 16 vCPUs (Intel Xeon)."]}}